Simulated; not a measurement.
{"formula": "Zr2Pt2Cu2InAl", "space_group": "P-4m2", "property": "orbital make-up of the electronic states", "method": {"name": "r²SCAN, with Löwdin's projections of the states", "program": "our DFT code", "known_error": "In our tests on 61 crystals, our DFT code and VASP agreed within 0.05 eV on a centre and 1 point on a share nine times in ten, but another choice of orbitals often changes a share by 10 to 60% of itself, and typically moves a centre by 0.1 eV, or by 0.3 for an early metal's d and 0.7 for a metal's p."}, "notes": ["Our DFT code projects the states on free atoms' orbitals, made orthogonal by Löwdin's method, and our own script averages over energy, so counts and shares are approximate.", "A shell's centre is the mean energy of the middle 80% of its filled states, over all its element's atoms, and its marks are the means around their 10% and 90% points. Its count includes its share of the bonds, so a formally empty shell has one too.", "Energies are from the Fermi level, and states are counted down to −12 eV, or −17 for Zr 4d, In 5s, In 5p and Al 3p. A shell may have gaps between its marks, so its centre is a mean and needn't be a level. Weight in a distant band can pull a mark far out, and the centre too.", "Densities of states are of both spins, and are converged to about 5%, except beside narrow peaks and in dips. Those at the Fermi level are averaged over about 0.1 eV, so beside a steep edge they take in its tail.", "The rest of the states lies in shells that aren't named, such as most elements' outer s, or in no orbital, as between the atoms. Most metals' empty p shells aren't projected on, so their neighbours' counts and shares take in part of that weight.", "These states are calculated without spin–orbit coupling, which would split In 5p and Pt 5d."], "values": {"filled_shells": {"Zr 4d": {"electrons_per_atom": 3.2, "centre_eV": -2.78, "lower_mark_eV": -5.8, "upper_mark_eV": -0.3}, "Pt 5d": {"electrons_per_atom": 8.9, "centre_eV": -3.94, "lower_mark_eV": -5.3, "upper_mark_eV": -2.2}, "Cu 3d": {"electrons_per_atom": 9.7, "centre_eV": -3.14, "lower_mark_eV": -4.2, "upper_mark_eV": -2.2}, "In 5s": {"electrons_per_atom": 1.2, "centre_eV": -6.63, "lower_mark_eV": -8.6, "upper_mark_eV": -2.1}, "In 5p": {"electrons_per_atom": 2.6, "centre_eV": -3.31, "lower_mark_eV": -6.2, "upper_mark_eV": -0.6}, "Al 3p": {"electrons_per_atom": 2.6, "centre_eV": -3.44, "lower_mark_eV": -6.2, "upper_mark_eV": -0.6}}, "states_at_the_fermi_level_per_eV_per_atom": 0.36, "mean_states_per_eV_per_atom_in_ranges_from_the_fermi_level": {"−1.5 to 0 eV": 0.55, "−0.3 to 0 eV": 0.51, "0 to 0.3 eV": 0.2, "0 to 1.5 eV": 0.27}, "shares_at_the_fermi_level_percent": {"Zr 4d": 48, "Pt 5d": 14, "Cu 3d": 11, "Al 3p": 11, "In 5p": 7, "the rest": 9}, "states_at_the_fermi_level_per_eV_per_atom_of_its_element": {"Zr 4d": 0.69, "Pt 5d": 0.2, "Cu 3d": 0.16, "In 5s": 0.012, "In 5p": 0.2, "Al 3p": 0.3}}, "structure": {"cell": {"a": 4.534, "c": 6.446}, "sites": [["Zr", "1a", 0, 0, 0], ["Zr", "1c", 0.5, 0.5, 0.5], ["Pt", "2g", 0, 0.5, 0.267], ["Cu", "2g", 0, 0.5, 0.7323], ["In", "1b", 0.5, 0.5, 0], ["Al", "1d", 0, 0, 0.5]], "relaxed_in": "r²SCAN", "starting_structure": "a calculated one from the Open Quantum Materials Database"}, "ground_state": {"method": "r²SCAN", "program": "our DFT code", "energy_above_hull_meV_per_atom": 39, "magnetic_order": "none"}, "notes_on_the_results": {"notes": ["Within 1.5 eV of the Fermi level the density of states, per eV and atom and averaged over about 0.1 eV, is highest (0.62) at −1.00 eV. It stays above half of that from −1.83 to +0.03 eV, which reaches beyond those 1.5 eV. Within 1.5 eV of the Fermi level it is lowest (0.15) at +0.25 eV."]}, "run_times": {"this_property": ["Our DFT code, r²SCAN single point with density of states (8 atoms, 384 k-points, 2,250-point k-mesh for the density of states): 26 s on 16 vCPUs (AMD EPYC)."]}}